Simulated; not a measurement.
{"formula": "AgInGeSe4", "space_group": "I-4", "property": "dielectric response", "method": {"name": "r²SCAN perturbation theory for the field, and r²SCAN+rVV10 finite displacements for the vibrations, at 0 K", "program": "dft", "known_error": "In our tests against measurements, in r²SCAN, electronic permittivities over 5, in transition metals' compounds, were typically 16% too high (12 crystals), and static ones under 20 in those compounds were 13% off (10, mostly measured at room temperature)."}, "notes": ["In our tests on crystals that have gaps under 1.5 eV and no Pb or Bi, the electronic permittivity was up to 40% off.", "The indices and the reflectance, at normal incidence, hold well below the gap and above the vibrations, and the polarisability is by Clausius and Mossotti's relation. A single permittivity is a mean over directions, and the single index and the reflectance follow from the mean electronic permittivity. The principal indices are listed lowest first, and the birefringence is their spread.", "Tensors have x along a and y in the plane of a and b, and a Born tensor is that of the atom at its site's listed position, with a row for each direction of the field.", "The listed frequencies are harmonic, at Γ and transverse, with each degenerate set given once. Stability away from Γ wasn't calculated.", "The static permittivity is for a cell that keeps its shape, so it leaves out any part from a piezoelectric strain.", "The remaining notes are on the crystal's structure and ground state.", "r²SCAN+rVV10 puts Cu's and Ag's filled d levels too high, so such a compound's gap is typically 0.6 to 1.1 eV too narrow, and can close."], "caution": "Some of these results are doubtful; see the notes after them.", "values": {"static_permittivity": 10.0, "electronic_permittivity": 7.09, "ionic_permittivity": 2.94, "refractive_index": 2.66, "principal_refractive_indices": [2.655, 2.655, 2.678], "birefringence": 0.023, "reflectance_below_the_gap": 0.206, "electronic_polarisability_Å3_per_formula_unit": 30.6, "static_permittivity_tensor": [[9.98, 0, 0], [0, 9.98, 0], [0, 0, 10.1]], "electronic_permittivity_tensor": [[7.05, 0, 0], [0, 7.05, 0], [0, 0, 7.17]], "born_charges_e": [{"site": "Ag", "mean": 1.08, "tensor": [[1.15, -0.04, 0], [0.04, 1.15, 0], [0, 0, 0.93]]}, {"site": "In", "mean": 2.92, "tensor": [[2.85, -0.8, 0], [0.8, 2.85, 0], [0, 0, 3.05]]}, {"site": "Ge", "mean": 2.75, "tensor": [[2.71, 0.52, 0], [-0.52, 2.71, 0], [0, 0, 2.83]]}, {"site": "Se", "mean": -1.69, "tensor": [[-1.38, 0.04, -0.09], [-0.12, -1.98, 0.68], [-0.38, 0.79, -1.7]]}], "infrared_active_frequencies_cm-1": [43, 60, 83, 123, 145, 146, 208, 221, 239, 279], "permittivity_that_each_adds": [0.57, 0.11, 0.26, 0.1, 0.32, 0.14, 0.63, 0.16, 0.29, 0.35], "other_optical_frequencies_cm-1": [124, 170, 206], "highest_polar_longitudinal_frequency_cm-1": 291}, "structure": {"cell": {"a": 6.02, "c": 10.547}, "sites": [["Ag", "2a", 0, 0, 0], ["In", "2b", 0, 0, 0.5], ["Ge", "2c", 0, 0.5, 0.25], ["Se", "8g", 0.2435, 0.2524, 0.356]], "relaxed_in": "r²SCAN+rVV10", "starting_structure": "a calculated one from the Alexandria database"}, "ground_state": {"method": "r²SCAN+rVV10", "program": "dft", "energy_above_hull_meV_per_atom": 19, "magnetic_order": "none"}, "notes_on_the_results": {"notes": ["The least direct gap is only 1.45 eV in r²SCAN+rVV10, whose gaps are usually too narrow, so the electronic permittivity and the figures that grow with it may be too large. In our tests r²SCAN's ε∞ was 7% above measurement in GaAs, but 29% in Cu₂O, whose band edge has d states.", "Of the 2.94 that the ions add to the mean permittivity, 0.63 comes from the vibration at 208 cm⁻¹ (kinetic energy 63% Se and 35% In), 0.57 from that at 43 cm⁻¹ (47% Se and 43% Ag) and 0.35 from that at 279 cm⁻¹ (62% Ge and 37% Se). The polar vibrations' mean frequency, weighted by what each adds and taken over inverse squares, is 82 cm⁻¹.", "The lowest optical vibration's kinetic energy is 47% Se and 43% Ag, and the highest one's 62% Ge and 37% Se.", "The remaining notes are on the crystal's structure and ground state.", "The crystal lies 19 meV per atom above another structure of this formula, one from the Materials Project in space group I-4 too but with its atoms arranged differently."]}, "run_times": {"this_property": ["r²SCAN+rVV10 finite-difference Γ-point phonons with their ground state (7 atoms, 5×5×5 k-mesh): 45 s on 16 vCPUs (AMD EPYC).", "r²SCAN DFPT permittivity and Born charges with their ground state (7 atoms, 5×5×5 k-mesh, further k-points of its own for the field's response): 23 s on 16 vCPUs (AMD EPYC).", "Together these used 18 vCPU-minutes."]}}